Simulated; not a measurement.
{"formula": "NbVS4", "space_group": "Pm", "property": "one free layer's structure and bands, and the energy to peel it off the crystal", "method": {"name": "r²SCAN+rVV10, with HSE06 for the gap that is marked so", "program": "dft", "known_error": "Layers with moments or a Hubbard U are all but untested against measurement, and in our tests of r²SCAN+rVV10 on others its exfoliation energies lay within the wide scatter of measurements for three crystals and 35% under the one measurement for a fourth, the gaps of 11 monolayers were on average a fifth narrower than tunnelling spectra give on a substrate (which itself narrows them), and the ionisation energies of three dichalcogenides were within 0.15 eV of the usual values on a substrate, so that with the narrow gaps their affinities came out 0.4 to 0.6 eV too large, while wide-gap BN's ionisation energy was 1.5 eV too small. Those tests were all without HSE06."}, "notes": ["The gap is called direct or indirect in the zone of the layer's magnetic cell.", "X lies along the layer's a, and Y along its b.", "Here k is in the reciprocal vectors of the layer's cell.", "The layer's values leave out spin–orbit coupling.", "The free layer keeps the order of spins that it has within the crystal, and no other was tried.", "The shortest contact between the crystal's layers is S–S.", "The layer was relaxed with about 14 Å of vacuum between its images, keeping its symmetry, and wasn't tested for distortions or unstable vibrations. Its cell is converged to about 0.3% by its stress, with any steps made between relaxations in fixed cells.", "The space group and the ground state are the bulk crystal's, as are the sizes of the errors in the later notes, though their warnings about the method hold for the layer too.", "The remaining notes are on the crystal's structure and ground state.", "Without a U, the gap in r²SCAN+rVV10 of a compound with moments on an open d shell can be several times too narrow.", "r²SCAN+rVV10 can choose the wrong magnetic order, or give one to a crystal that really has none."], "caution": "Some of these results are doubtful; see the notes after them.", "values": {"exfoliation_energy_meV_per_Å2": 22.2, "exfoliation_energy_meV_per_atom": 68, "layer_band_gap_eV": 0.62, "layer_gap_is_direct": null, "layer_least_direct_gap_eV": 0.7, "layer_least_direct_gap_at": "a point near k = (0.42, 0.48)", "layer_band_gap_hse06_eV": 1.27, "layer_ionisation_energy_eV": 6.54, "layer_electron_affinity_eV": 5.91, "layer_magnetic_order": "antiferromagnetic", "layer_thickness_between_outermost_nuclei_Å": 3.08, "layer_strain_when_freed_percent": 0.0, "layer_spacing_in_the_crystal_Å": 6.08, "shortest_contact_between_layers_Å": 3.55}, "structure": {"free_layer": {"layer_group_in_its_standard_setting": "pm2m", "cell": {"a": 3.274, "b": 11.303, "gamma": 90.0}, "columns": ["element", "x", "y", "height_Å", "moment_within_its_sphere_μB"], "atoms": [["Nb", 0.0, 0.0444, 0.0, -0.13], ["Nb", 0.0, 0.5444, 0.0, 0.13], ["V", 0.5, 0.2931, 0.0, -1.16], ["V", 0.5, 0.7931, 0.0, 1.16], ["S", 0.5, 0.4555, -1.539, 0.02], ["S", 0.5, 0.9555, -1.539, -0.02], ["S", 0.0, 0.2141, -1.507, 0.06], ["S", 0.0, 0.7141, -1.507, -0.06], ["S", 0.0, 0.2141, 1.507, 0.06], ["S", 0.0, 0.7141, 1.507, -0.06], ["S", 0.5, 0.4555, 1.539, 0.02], ["S", 0.5, 0.9555, 1.539, -0.02]], "relaxed_in": "r²SCAN+rVV10"}, "bulk_crystal": {"cell": {"a": 5.652, "b": 3.274, "c": 6.374, "beta": 107.37}, "sites": [["Nb", "1a", 0, 0, 0], ["V", "1b", 0.4978, 0.5, 0.0003], ["S", "1a", 0.2561, 0, 0.753], ["S", "1a", 0.4228, 0, 0.2478], ["S", "1b", 0.7371, 0.5, 0.748], ["S", "1b", 0.9079, 0.5, 0.2538]], "relaxed_in": "r²SCAN+rVV10", "starting_structure": "a calculated one from the Open Quantum Materials Database"}}, "ground_state": {"method": "r²SCAN+rVV10", "program": "dft", "energy_above_hull_meV_per_atom": 39, "magnetic_order": "antiferromagnetic"}, "notes_on_the_results": {"notes": ["The layer's gap comes out indirect, with its valence top at Γ and its conduction bottom at a point 0.8 of the way from Γ to X, but by under 0.1 eV, too little for the method to settle.", "In HSE06, by the DFT code, at the same positions and without spin–orbit coupling, the layer's gap is 1.27 eV. The crystal's gap in HSE06 is 1.02 eV.", "The cell given is the layer's magnetic one, with 2 times the area of its chemical cell.", "The remaining notes are on the crystal's structure and ground state.", "The crystal's relaxation began in space group Amm2 with 6 atoms in the primitive cell, and didn't keep that symmetry."]}, "run_times": {"this_property": ["r²SCAN+rVV10 single point, 6 runs (12 atoms, spin-polarised): from 9 s (30 k-points, cell with vacuum) to 17 s (180 k-points) on 16 vCPUs (AMD EPYC), summing to 74 s.", "r²SCAN+rVV10 single point (12 atoms, 30 k-points, spin-polarised, cell with vacuum): 25 s on 4 vCPUs (AMD EPYC).", "r²SCAN+rVV10 relaxation in a fixed cell, 3 runs (12 atoms, 30 k-points, spin-polarised, cell with vacuum, 4 steps): 10 to 15 s each on 16 vCPUs (AMD EPYC), summing to 36 s.", "r²SCAN+rVV10 single point with band energies, 3 runs (12 atoms, 30 k-points, spin-polarised, cell with vacuum): from 21 s (bands at 27 k-points) to 33 s (bands at 63 k-points) on 16 vCPUs (AMD EPYC), summing to 83 s.", "HSE06 single point with band energies (12 atoms, 14 k-points, bands at 5 k-points, spin-polarised, cell with vacuum): 33 s on 32 vCPUs (AMD EPYC).", "HSE06 single point with band energies (12 atoms, 40 k-points, bands at 7 k-points, spin-polarised): 45 s on 16 vCPUs (AMD EPYC).", "Together these used 83 vCPU-minutes."]}}